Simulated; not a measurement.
{"series": "Core levels after a step on hydroxylated anatase TiO₂(001), with 4.7 terminal OH per nm²: H₂O replaces one Cl of grafted TiCl₄", "what_changes": "the number of ligands lost to the surface before", "about": "These values are gathered from the members' own records, and the series may have further members that aren't given here. A pair of members is compared in the methods that have both. The methods disagree on it if two put it in opposite orders, each by more than any stated margin, and it's otherwise too close to tell if one is within that margin. Signs are counted likewise. A percentage is null where the mean size is within the margin. Agreement between methods doesn't show that they're right.", "quantities": [{"quantity": "Ti 2p3/2 binding energy from the clean face's vacuum level, in eV", "methods_and_checks": ["Plane-wave PAW DFT in VASP 6.6.1, as the difference of total energies with and without a core hole, corrected on a surface for the hole's periodic images. Each functional takes the same structure, which r²SCAN+rVV10 in our DFT code relaxed, mostly from a learned potential's proposal. Each element's binding energies are tied to one measured line, so the functionals' agreement on their size shows little, and it's their changes between members that test them. The runs have a frozen core, and on our test molecules r²SCAN's 2p shifts of Al, Si, P and S were on average 6 to 7% larger than all-electron PySCF's, by up to 0.6 eV, and some metals' were off by as large a share or more. A small shift whose initial- and final-state parts nearly cancel can be off by a larger one. A member with unlike atoms of an element gives the sort that its note names. Unless the quantity names an element, that atom can be of another element from one member to the next, as the one that binds comes first. Outside metals each face has its own zero, its vacuum level, so a change of binding energy between faces includes that of their potentials, and spectra wouldn't show it as it stands. Members can differ in their site and coverage, and their own records have the known errors."], "members": [{"member": "1", "note": "2p3/2 of Ti in Cl2HOTi, bonded to O and 2 Cl, and to 2 O of the surface; its own record has a doubt; its sort is unchecked against measurements", "r²SCAN": 463.34, "HSE06": 463.48, "PBEsol": 462.91}, {"member": "2", "note": "2p3/2 of Ti in ClHOTi, bonded to O and Cl, and to 2 O of the surface; its sort is unchecked against measurements", "r²SCAN": 463.04, "HSE06": 463.19, "PBEsol": 462.64}], "agreement": {"margin": 0.1, "all methods": {"on_each_member's_sign": {"agree": 2, "disagree": 0}, "on_each_pair's_order": {"agree": 1, "disagree": 0}}, "HSE06 against r²SCAN": {"on_each_member's_sign": {"agree": 2, "disagree": 0}, "on_each_pair's_order": {"agree": 1, "disagree": 0}, "mean_difference": 0.145, "mean_absolute_difference_as_percent_of_the_mean_size": 0.0, "mean_absolute_difference_in_changes_between_members_as_percent_of_their_mean_size": 3.3}, "PBEsol against r²SCAN": {"on_each_member's_sign": {"agree": 2, "disagree": 0}, "on_each_pair's_order": {"agree": 1, "disagree": 0}, "mean_difference": -0.415, "mean_absolute_difference_as_percent_of_the_mean_size": 0.1, "mean_absolute_difference_in_changes_between_members_as_percent_of_their_mean_size": 10.0}}}, {"quantity": "O 1s binding energy from the clean face's vacuum level, in eV", "methods_and_checks": ["Plane-wave PAW DFT in VASP 6.6.1, as the difference of total energies with and without a core hole, corrected on a surface for the hole's periodic images. Each functional takes the same structure, which r²SCAN+rVV10 in our DFT code relaxed, mostly from a learned potential's proposal. Each element's binding energies are tied to one measured line, so the functionals' agreement on their size shows little, and it's their changes between members that test them. The runs have a frozen core, and on our test molecules r²SCAN's 2p shifts of Al, Si, P and S were on average 6 to 7% larger than all-electron PySCF's, by up to 0.6 eV, and some metals' were off by as large a share or more. A small shift whose initial- and final-state parts nearly cancel can be off by a larger one. A member with unlike atoms of an element gives the sort that its note names. Unless the quantity names an element, that atom can be of another element from one member to the next, as the one that binds comes first. Outside metals each face has its own zero, its vacuum level, so a change of binding energy between faces includes that of their potentials, and spectra wouldn't show it as it stands. Members can differ in their site and coverage, and their own records have the known errors."], "members": [{"member": "1", "note": "1s of O in Cl2HOTi, bonded to H and Ti, and to Ti of the surface; its own record has a doubt; its sort is unchecked against measurements", "r²SCAN": 537.36, "HSE06": 537.46, "PBEsol": 537.3}, {"member": "2", "note": "1s of O in ClHOTi, bonded to H and Ti; its sort is unchecked against measurements", "r²SCAN": 536.85, "HSE06": 536.88, "PBEsol": 536.84}], "agreement": {"margin": 0.1, "all methods": {"on_each_member's_sign": {"agree": 2, "disagree": 0}, "on_each_pair's_order": {"agree": 1, "disagree": 0}}, "HSE06 against r²SCAN": {"on_each_member's_sign": {"agree": 2, "disagree": 0}, "on_each_pair's_order": {"agree": 1, "disagree": 0}, "mean_difference": 0.065, "mean_absolute_difference_as_percent_of_the_mean_size": 0.0, "mean_absolute_difference_in_changes_between_members_as_percent_of_their_mean_size": 13.7}, "PBEsol against r²SCAN": {"on_each_member's_sign": {"agree": 2, "disagree": 0}, "on_each_pair's_order": {"agree": 1, "disagree": 0}, "mean_difference": -0.035, "mean_absolute_difference_as_percent_of_the_mean_size": 0.0, "mean_absolute_difference_in_changes_between_members_as_percent_of_their_mean_size": 9.8}}}, {"quantity": "Cl 2p3/2 binding energy from the clean face's vacuum level, in eV", "methods_and_checks": ["Plane-wave PAW DFT in VASP 6.6.1, as the difference of total energies with and without a core hole, corrected on a surface for the hole's periodic images. Each functional takes the same structure, which r²SCAN+rVV10 in our DFT code relaxed, mostly from a learned potential's proposal. Each element's binding energies are tied to one measured line, so the functionals' agreement on their size shows little, and it's their changes between members that test them. The runs have a frozen core, and on our test molecules r²SCAN's 2p shifts of Al, Si, P and S were on average 6 to 7% larger than all-electron PySCF's, by up to 0.6 eV, and some metals' were off by as large a share or more. A small shift whose initial- and final-state parts nearly cancel can be off by a larger one. A member with unlike atoms of an element gives the sort that its note names. Unless the quantity names an element, that atom can be of another element from one member to the next, as the one that binds comes first. Outside metals each face has its own zero, its vacuum level, so a change of binding energy between faces includes that of their potentials, and spectra wouldn't show it as it stands. Members can differ in their site and coverage, and their own records have the known errors."], "members": [{"member": "1", "note": "2p3/2 of Cl in Cl2HOTi, bonded to Ti; its own record has a doubt; its sort is unchecked against measurements", "r²SCAN": 204.31, "HSE06": 204.39, "PBEsol": 204.28}, {"member": "2", "note": "2p3/2 of Cl in ClHOTi, bonded to Ti; its sort is unchecked against measurements", "r²SCAN": 204.21, "HSE06": 204.29, "PBEsol": 204.2}], "agreement": {"margin": 0.1, "all methods": {"on_each_member's_sign": {"agree": 2, "disagree": 0}, "on_each_pair's_order": {"agree": 0, "disagree": 0, "too_close_to_tell": 1}}, "HSE06 against r²SCAN": {"on_each_member's_sign": {"agree": 2, "disagree": 0}, "on_each_pair's_order": {"agree": 0, "disagree": 0, "too_close_to_tell": 1}, "mean_difference": 0.08, "mean_absolute_difference_as_percent_of_the_mean_size": 0.0, "mean_absolute_difference_in_changes_between_members_as_percent_of_their_mean_size": null}, "PBEsol against r²SCAN": {"on_each_member's_sign": {"agree": 2, "disagree": 0}, "on_each_pair's_order": {"agree": 0, "disagree": 0, "too_close_to_tell": 1}, "mean_difference": -0.02, "mean_absolute_difference_as_percent_of_the_mean_size": 0.0, "mean_absolute_difference_in_changes_between_members_as_percent_of_their_mean_size": null}}}, {"quantity": "shift from the substrate's own line, of a surface atom that the species has changed, in eV", "methods_and_checks": ["Plane-wave PAW DFT in VASP 6.6.1, as the difference of total energies with and without a core hole, corrected on a surface for the hole's periodic images. Each functional takes the same structure, which r²SCAN+rVV10 in our DFT code relaxed, mostly from a learned potential's proposal. Each element's binding energies are tied to one measured line, so the functionals' agreement on their size shows little, and it's their changes between members that test them. The runs have a frozen core, and on our test molecules r²SCAN's 2p shifts of Al, Si, P and S were on average 6 to 7% larger than all-electron PySCF's, by up to 0.6 eV, and some metals' were off by as large a share or more. A small shift whose initial- and final-state parts nearly cancel can be off by a larger one. A member with unlike atoms of an element gives the sort that its note names. Unless the quantity names an element, that atom can be of another element from one member to the next, as the one that binds comes first. Outside metals each face has its own zero, its vacuum level, so a change of binding energy between faces includes that of their potentials, and spectra wouldn't show it as it stands. Members can differ in their site and coverage, and their own records have the known errors."], "members": [{"member": "1", "note": "2p3/2 of surface Ti bonded to 5 O, and to O of the species; its own record has a doubt; its sort is unchecked against measurements", "r²SCAN": 0.12, "HSE06": 0.11, "PBEsol": 0.11}, {"member": "2", "note": "1s of surface O bonded to Ti, and to Ti of the species; its sort is unchecked against measurements", "r²SCAN": 0.31, "HSE06": 0.25, "PBEsol": 0.32}], "agreement": {"margin": 0.1, "all methods": {"on_each_member's_sign": {"agree": 2, "disagree": 0}, "on_each_pair's_order": {"agree": 1, "disagree": 0}}, "HSE06 against r²SCAN": {"on_each_member's_sign": {"agree": 2, "disagree": 0}, "on_each_pair's_order": {"agree": 1, "disagree": 0}, "mean_difference": -0.035, "mean_absolute_difference_as_percent_of_the_mean_size": 16.3, "mean_absolute_difference_in_changes_between_members_as_percent_of_their_mean_size": 26.3}, "PBEsol against r²SCAN": {"on_each_member's_sign": {"agree": 2, "disagree": 0}, "on_each_pair's_order": {"agree": 1, "disagree": 0}, "mean_difference": 0.0, "mean_absolute_difference_as_percent_of_the_mean_size": 4.7, "mean_absolute_difference_in_changes_between_members_as_percent_of_their_mean_size": 10.5}}}]}